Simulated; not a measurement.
{"formula": "Hf2ON2", "space_group": "I4/mmm", "property": "spin–orbit splittings at the band edges", "method": {"name": "r²SCAN with spin–orbit coupling", "program": "dft", "known_error": "In our tests on 11 semiconductors with no atom heavier than tellurium, r²SCAN's split-off energies were typically 5% under the measured ones (in Carrier and Wei, arXiv:cond-mat/0403409), while its gaps are usually too narrow, and its spin splittings have had only one test against measurement (Sakano et al., arXiv:1205.3005)."}, "notes": ["The bands, and so the gap, were made self-consistent with spin–orbit coupling, with no atom moved.", "The crystal has an inversion, which with time reversal keeps every level twofold, so no band's spins are split.", "Coordinates of k are in the reciprocal axes of the conventional cell.", "The remaining notes are on the crystal's structure and ground state.", "The gap in r²SCAN is typically 20 to 30% too narrow, by our tests."], "structure": {"cell": {"a": 3.991, "c": 10.852}, "sites": [["Hf", "4e", 0, 0, 0.179], ["O", "2a", 0, 0, 0], ["N", "4d", 0, 0.5, 0.25]], "relaxed_in": "r²SCAN", "starting_structure": "a calculated one from the Open Quantum Materials Database"}, "values": {"r²SCAN_gap_without_the_coupling_eV": 2.34, "r²SCAN_gap_with_the_coupling_eV": 2.35, "valence_top_at": "near k = (0.24, 0.24, 1)", "conduction_bottom_at": "Γ", "valence_spin_splitting_meV": 0, "valence_spin_splitting_coefficient_α_eV_Å": 0, "conduction_spin_splitting_meV": 0, "conduction_spin_splitting_coefficient_α_eV_Å": 0}, "ground_state": {"method": "r²SCAN", "program": "dft", "energy_above_hull_meV_per_atom": 46, "magnetic_order": "none"}, "notes_on_the_results": {"notes": ["Without the coupling, neither edge is a threefold level that lies clear of the other bands, so no split-off energy is given.", "The remaining notes are on the crystal's structure and ground state.", "The crystal's relaxation began in space group C2/m with 5 atoms in the primitive cell, and ended within 0.03 Å of the higher symmetry of space group I4/mmm.", "The crystal lies 46 meV per atom above another structure of this formula, one from the Materials Project in space group P1."]}, "run_times": {"this_property": ["r²SCAN+SOC single point with band energies (5 atoms, 128 k-points, with a search for the band edges): 13 s on 16 vCPUs (AMD EPYC)."]}}